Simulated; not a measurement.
{"formula": "Fe2TaGa", "space_group": "Fm-3m", "property": "Bader charges", "method": {"name": "r²SCAN, with Bader's analysis of the density", "program": "our DFT code", "known_error": "In our tests on over 100 crystals, our DFT code's and VASP's mean charges of an element differed by 0.01 e in the median, and by about 0.3 e at most, in perchlorates, where our DFT code's match a calculation with all the electrons."}, "notes": ["A Bader charge is not an oxidation state: in a salt it's usually smaller, and in an alloy it also counts how the atoms share the space.", "Our own script averages the atoms' charges, and gives any maximum of the density on a bond between two like atoms of a non-metal or metalloid to those atoms.", "Electrons between the atoms, as in an electride, count as an atom's unless the density has a maximum there.", "The values leave out spin–orbit coupling.", "The remaining notes are on the crystal's structure and ground state.", "r²SCAN puts the magnetic metals Cr, Fe and Co too low in energy beside many of their compounds, so one that has been made can seem unstable, most of all where that element is among its competing phases.", "r²SCAN can give a metal moments that are too large, or that the real one lacks, and can choose the wrong order."], "caution": "The crystal's structure or ground state is in some doubt; see the notes after the results.", "structure": {"cell": {"a": 5.972}, "sites": [["Fe", "8c", 0.25, 0.25, 0.25], ["Ta", "4a", 0, 0, 0], ["Ga", "4b", 0.5, 0.5, 0.5]], "relaxed_in": "r²SCAN", "starting_structure": "a calculated one from the Open Quantum Materials Database"}, "values": {"mean_charges_e": {"Fe": -0.37, "Ta": 0.86, "Ga": -0.11}, "mean_basin_volumes_Å3": {"Fe": 12.8, "Ta": 14.3, "Ga": 13.3}}, "ground_state": {"method": "r²SCAN", "program": "our DFT code", "energy_above_hull_meV_per_atom": 56, "magnetic_order": "antiferromagnetic"}, "notes_on_the_results": {"notes": ["The remaining notes are on the crystal's structure and ground state.", "In its magnetic order, a distortion strains the crystal by up to 1.1%, which is averaged out in the structure that is given."]}, "run_times": {"this_property": ["Our DFT code, r²SCAN single point with Bader charges (8 atoms, 768 k-points, spin-polarised): 85 s on 4 vCPUs (AMD EPYC)."]}}